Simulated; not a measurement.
{"formula": "Zr5Si3P", "space_group": "P6_3/mcm", "property": "electric field gradients and quadrupole couplings", "method": {"name": "r²SCAN", "program": "dft", "known_error": "In our tests on 74 crystals, 83 quadrupole couplings of various elements lay typically 10% from the measured ones, and within 25% four times in five, though small ones can be far off."}, "notes": ["The gradients are for atoms at rest. Vzz is the tensor's principal value of largest size. A coupling is the size of eQVzz/h, for the isotope's tabulated quadrupole moment Q (Stone, IAEA, INDC(NDS)-0833, 2021). A site's number counts its element's sites in the structure's order."], "caution": "Some of these results are doubtful; see the notes after them.", "values": {"sites": {"Zr1": {"Vzz_1e21_V_per_m2": 1.69, "asymmetry": 0.0, "Vzz_axis": "along c (towards a neighbouring Zr)", "isotope": "91Zr", "quadrupole_coupling_size_MHz": 7.18, "highest_NQR_line_MHz": 2.15}, "Zr2": {"Vzz_1e21_V_per_m2": 3.84, "asymmetry": 0.5, "Vzz_axis": "along c", "isotope": "91Zr", "quadrupole_coupling_size_MHz": 16.3, "highest_NQR_line_MHz": 4.69}, "Si": {"Vzz_1e21_V_per_m2": 3.05, "asymmetry": 0.76}, "P": {"Vzz_1e21_V_per_m2": 4.26, "asymmetry": 0.0}}}, "structure": {"cell": {"a": 8.152, "c": 5.722}, "sites": [["Zr", "4d", "1/3", "2/3", 0], ["Zr", "6g", 0.2623, 0, 0.25], ["Si", "6g", 0.6017, 0, 0.25], ["P", "2b", 0, 0, 0]], "relaxed_in": "r²SCAN", "starting_structure": "a guess, made by putting other elements into another crystal's structure, and relaxing or resizing it with learned potentials"}, "ground_state": {"method": "r²SCAN", "program": "dft", "energy_above_hull_meV_per_atom": 56, "magnetic_order": "none"}, "notes_on_the_results": {"notes": ["At Si and P, a coarser mesh of k-points may change the gradient by up to a quarter, or by 0.04 × 10²¹ V/m² where it is small."]}, "run_times": {"this_property": ["r²SCAN single point with electric field gradients (18 atoms, 704 k-points): 9 s on 16 vCPUs (AMD EPYC).", "r²SCAN single point with electric field gradients (18 atoms, 324 k-points): 22 s on 4 vCPUs (AMD EPYC).", "Together these used 3.9 vCPU-minutes."]}}